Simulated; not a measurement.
{"series": "Exchange of hydroxide, oxide or water for C₃H₆O₃, to give Zr(IV) with 1 × L-lactate, at a net charge of q", "what_changes": "the net charge q, by protons", "about": "These values are gathered from the members' own records, and the series may have further members that aren't given here. A pair of members is compared in the methods that have both. The methods disagree on it if two put it in opposite orders, each by more than any stated margin, and it's otherwise too close to tell if one is within that margin. Signs are counted likewise. A percentage is null where the mean size is within the margin. Agreement between methods doesn't show that they're right.", "quantities": [{"quantity": "log₁₀ K of exchange, with 12 outer waters", "methods_and_checks": ["Single points in def2-TZVPD and SMD water, with any CCSD(T) in a local approximation (DLPNO) and near its basis limit, on B3LYP-D4's structures and vibrations of the lowest forms that a learned potential proposed, at 25 °C. Any CCSD(T) has ωB97M-V's outer waters. All methods share their arrangements, which scatter by about 6 kJ/mol a solute, so small differences between members may be chance. We found too few measured constants of this sort to check it. As a rough guide, this is the check of our binding constants. Against 553 binding constants that were measured, or follow from measured constants, ωB97M-V's values with 12 outer waters were 2.5 powers of ten off on average (50% of their mean size), with a mean error of +1.8."], "members": [{"member": "q = +2", "note": "[Zr(OH)₂(H₂O)₆]²⁺ + C₃H₆O₃ ⇌ [Zr(C₃H₄O₃)(H₂O)₆]²⁺ + 2 H₂O.", "ωB97M-V": 6.1, "PBE0-D3(BJ)": 8.9, "r²SCAN-D4": 6.8}, {"member": "q = 0", "note": "[Zr(OH)₄(H₂O)₂] + C₃H₆O₃ ⇌ [Zr(C₃H₄O₃)(OH)₂(H₂O)₃] + H₂O.", "ωB97M-V": 10.1, "PBE0-D3(BJ)": 8.8, "r²SCAN-D4": 8.8, "CCSD(T)": 10.7}], "agreement": {"margin": 0.5, "all methods": {"on_each_member's_sign": {"agree": 2, "disagree": 0}, "on_each_pair's_order": {"agree": 0, "disagree": 0, "too_close_to_tell": 1}}, "PBE0-D3(BJ) against ωB97M-V": {"on_each_member's_sign": {"agree": 2, "disagree": 0}, "on_each_pair's_order": {"agree": 0, "disagree": 0, "too_close_to_tell": 1}, "mean_difference": 0.75, "mean_absolute_difference_as_percent_of_the_mean_size": 25.3, "mean_absolute_difference_in_changes_between_members_as_percent_of_their_mean_size": 102.5}, "r²SCAN-D4 against ωB97M-V": {"on_each_member's_sign": {"agree": 2, "disagree": 0}, "on_each_pair's_order": {"agree": 1, "disagree": 0}, "mean_difference": -0.3, "mean_absolute_difference_as_percent_of_the_mean_size": 12.3, "mean_absolute_difference_in_changes_between_members_as_percent_of_their_mean_size": 50.0}}}, {"quantity": "log₁₀ K of exchange, with no outer waters", "methods_and_checks": ["Single points in def2-TZVPD and SMD water, with any CCSD(T) in a local approximation (DLPNO) and near its basis limit, on B3LYP-D4's structures and vibrations of the lowest forms that a learned potential proposed, at 25 °C. Each species' form was chosen by ωB97M-V, allowing for outer waters, and so needn't be its lowest without them, or in another method. We found too few measured constants of this sort to check it. As a rough guide, this is the check of our binding constants. Against 553 binding constants that were measured, or follow from measured constants, ωB97M-V's values with no outer waters were 9.3 powers of ten off on average (185% of their mean size), with a mean error of +9.3."], "members": [{"member": "q = +2", "note": "[Zr(OH)₂(H₂O)₆]²⁺ + C₃H₆O₃ ⇌ [Zr(C₃H₄O₃)(H₂O)₆]²⁺ + 2 H₂O.", "ωB97M-V": 6.0, "PBE0-D3(BJ)": 6.5, "r²SCAN-D4": 5.7, "LC-ωPBE-D3(BJ)": 7.0}, {"member": "q = 0", "note": "[Zr(OH)₄(H₂O)₂] + C₃H₆O₃ ⇌ [Zr(C₃H₄O₃)(OH)₂(H₂O)₃] + H₂O.", "ωB97M-V": 5.7, "PBE0-D3(BJ)": 5.1, "r²SCAN-D4": 5.8, "LC-ωPBE-D3(BJ)": 5.4, "CCSD(T)": 6.3}], "agreement": {"margin": 0.5, "all methods": {"on_each_member's_sign": {"agree": 2, "disagree": 0}, "on_each_pair's_order": {"agree": 0, "disagree": 0, "too_close_to_tell": 1}}, "PBE0-D3(BJ) against ωB97M-V": {"on_each_member's_sign": {"agree": 2, "disagree": 0}, "on_each_pair's_order": {"agree": 0, "disagree": 0, "too_close_to_tell": 1}, "mean_difference": -0.05, "mean_absolute_difference_as_percent_of_the_mean_size": 9.4, "mean_absolute_difference_in_changes_between_members_as_percent_of_their_mean_size": null}, "r²SCAN-D4 against ωB97M-V": {"on_each_member's_sign": {"agree": 2, "disagree": 0}, "on_each_pair's_order": {"agree": 0, "disagree": 0, "too_close_to_tell": 1}, "mean_difference": -0.1, "mean_absolute_difference_as_percent_of_the_mean_size": 3.4, "mean_absolute_difference_in_changes_between_members_as_percent_of_their_mean_size": null}, "LC-ωPBE-D3(BJ) against ωB97M-V": {"on_each_member's_sign": {"agree": 2, "disagree": 0}, "on_each_pair's_order": {"agree": 0, "disagree": 0, "too_close_to_tell": 1}, "mean_difference": 0.35, "mean_absolute_difference_as_percent_of_the_mean_size": 11.1, "mean_absolute_difference_in_changes_between_members_as_percent_of_their_mean_size": null}}}, {"quantity": "the product's shortest bond from the centre to that ligand, in Å", "methods_and_checks": ["B3LYP-D4 in C-PCM water, with no outer waters. Each species' form was chosen by ωB97M-V, allowing for outer waters, and so needn't be its lowest without them, or in another method."], "members": [{"member": "q = +2", "note": "In [Zr(C₃H₄O₃)(H₂O)₆]²⁺.", "B3LYP-D4": 1.977}, {"member": "q = 0", "note": "In [Zr(C₃H₄O₃)(OH)₂(H₂O)₃].", "B3LYP-D4": 2.041}]}]}